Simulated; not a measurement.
{"formula": "SrCaCoF6", "space_group": "P-31c", "property": "band gap", "method": {"name": "HSE06, without phonons or spin–orbit coupling", "program": "dft", "known_error": "In our tests on 44 magnetic insulators of 3d metals, HSE06 missed the measured gap, mostly an edge of absorption, by 0.7 eV on average, and was usually too wide."}, "notes": ["Excitations within a partly filled d shell can absorb light far below this gap.", "The remaining notes are on the crystal's structure and ground state.", "r²SCAN+U can choose the wrong magnetic order, or give one to a crystal that really has none."], "caution": "The crystal's structure or ground state is in some doubt; see the notes after the results.", "values": {"band_gap_eV": 5.26, "gap_type": "direct", "valence_top_at": "M", "conduction_bottom_at": "M", "least_direct_gap_eV": 5.26, "sizes_of_the_largest_moments_within_atomic_spheres_μB": {"Co": 2.67}}, "structure": {"cell": {"a": 5.64, "c": 10.157}, "sites": [["Sr", "2b", 0, 0, 0], ["Ca", "2c", "1/3", "2/3", 0.25], ["Co", "2d", "2/3", "1/3", 0.25], ["F", "12i", 0.0261, 0.3641, 0.6397]], "relaxed_in": "r²SCAN+U (U = 2.3 eV on Co)", "starting_structure": "a calculated one from the Alexandria database"}, "ground_state": {"method": "r²SCAN+U", "program": "dft", "energy_above_hull_meV_per_atom": 75, "band_gap_eV": 4.11, "magnetic_order": "ferromagnetic", "kind_of_order_is_decided_in_this_method": false}, "notes_on_the_results": {"notes": ["Both edges belong to the minority spin.", "The valence bands are as high at Γ, to within 0.01 eV.", "The remaining notes are on the crystal's structure and ground state.", "The magnetic order is undecided, since the lowest states are too close to rank with confidence."]}, "run_times": {"this_property": ["HSE06 single point (18 atoms, 32 k-points, spin-polarised): 33 s on 16 vCPUs (AMD EPYC)."]}}